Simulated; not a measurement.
{"formula": "CuS2", "space_group": "Pnnm", "property": "phonon-limited electrical resistivity", "method": {"name": "Harmonic phonons and their coupling to the electrons by linear response in r²SCAN, without spin–orbit coupling, and then the Boltzmann equation, whose result our own script scales to the converged plasma energy", "program": "dft", "known_error": "In our tests it gave 0.35 to 1.6 times the measured resistivities of 37 compounds, and typically 0.85 times."}, "notes": ["The mesh of phonons stands for a supercell 12 Å wide. The electrons' smearing of 0.4 eV, with which the phonons were calculated, can hide a weak charge-density wave. For the sums over the Fermi surface, the phonons and their coupling were interpolated onto a much denser mesh.", "The resistivity that is given without an axis is the inverse of the conductivity's mean over directions, the mean free path is a mean too, and the plasma energy a root mean square.", "In our tests on 20 superconductors, λ in r²SCAN was typically 1.5 times the value inferred from experiment."], "values": {"resistivity_300K_microohm_cm": 21, "resistivity_by_axis_300K_microohm_cm": {"a": 17, "b": 25, "c": 24}, "resistivity_rise_300K_percent_per_K": 0.37, "resistivity_77K_microohm_cm": 3.2, "resistivity_of_8nm_wire_along_best_of_three_axes_300K_microohm_cm": 27, "current_weighted_mean_free_path_300K_nm": 6.1, "drude_lifetime_300K_fs": 9.3, "electronic_thermal_conductivity_by_wiedemann_franz_300K_W_per_m_K": 34, "plasma_energy_eV": 5.0, "plasma_energy_by_axis_eV": {"a": 5.6, "b": 4.4, "c": 4.8}, "root_mean_square_fermi_speed_1e6_m_per_s": 0.61, "states_of_both_spins_at_fermi_level_per_eV_per_atom": 0.42, "electron_phonon_coupling_lambda": 0.42, "transport_electron_phonon_coupling": 0.47, "phonon_energy_below_which_half_of_the_transport_coupling_lies_meV": 17, "phonon_energy_below_which_half_of_the_resistivity_at_77K_lies_meV": 14}, "measured": ["Measured on CuS2 (Pa-3): electron–phonon coupling constant 0.47 (by McMillan's formula, from Tc and the Debye temperature)."], "structure": {"cell": {"a": 4.701, "b": 5.824, "c": 3.588}, "sites": [["Cu", "2a", 0, 0, 0], ["S", "4g", 0.1722, 0.3956, 0]], "relaxed_in": "r²SCAN", "starting_structure": "a calculated one from the Materials Project"}, "ground_state": {"method": "r²SCAN", "program": "dft", "energy_above_hull_meV_per_atom": 7, "magnetic_order": "none"}, "notes_on_the_results": {"notes": ["In μΩ cm, the resistivity is 1207 times the transport coupling, λ_tr, over the square of the plasma energy in eV, times 0.94 for how fully 300 K excites the phonons, and times 0.98 for the rest: the current favours the states that scatter least, and the bands change within kT of the Fermi level. The rise with temperature and the value at 77 K are by Ziman's formula, which at 77 K lay 10 to 80% above the full Boltzmann equation in our tests.", "The wire is a square one along a, the best of three directions at right angles, whose walls scatter every electron diffusely. Wires in other directions may differ: in our two tests on cubic metals, they gave up to 7% more in NiAl, and about twice as much in ReO₃.", "The mean free path isn't scaled to the converged plasma energy, and its convergence with the mesh for the Fermi surface wasn't checked. With an eighth of the points on the mesh for the Fermi surface, the resistivity comes out 1% lower, and the wire's differs by 1%. The full mesh's density of states is within 3% of the converged one. The phonons' own mesh wasn't refined. At q = (0, 0, 0.5), q = (0, 0.5, 0), q = (0.5, 0, 0), q = (0.5, 0, 0.5), q = (0.5, 0.5, 0) and q = (0.5, 0.5, 0.5) in the reciprocal axes of the cell that is given, where a distortion would double the primitive cell, the phonons are merely interpolated, so an instability there could be missed."]}, "run_times": {"this_property": ["r²SCAN single point, 2 runs (6 atoms): 5 s (90 k-points) and 14 s (924 k-points) on 4 vCPUs (AMD EPYC).", "r²SCAN relaxation (6 atoms, 400 k-points, 5 steps): 14 s on 4 vCPUs (AMD EPYC).", "r²SCAN DFPT electron–phonon coupling with its ground state, Boltzmann resistivity and Eliashberg equations (6 atoms, 486 k-points, 18-point q-mesh, 9,216-point fine k- and q-mesh): 10 min on 60 vCPUs (Intel Xeon).", "Together these used 10 vCPU-hours."]}}